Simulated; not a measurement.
{"formula": "Cs2HgSe2", "space_group": "Pbam", "property": "the gap and the moments in a hybrid functional", "method": {"name": "a hybrid functional, starting from the crystal as relaxed in r²SCAN+rVV10", "program": "dft", "settings": {"hybrid": "r2SCAN0"}, "run_in": "r²SCAN0", "as_run": ["The DFT code calculated the crystal as relaxed in r²SCAN+rVV10, with no atom moved, in r²SCAN0, which has 25% exact exchange at every range, with the rest of exchange and correlation from r²SCAN."], "in_general": "Bands and any moments are made self-consistent in the hybrid from the ground state's magnetic order, with atoms held and without spin–orbit coupling. The less a crystal screens, the more exact exchange it needs. In our tests against 125 nonmagnetic solids' measured gaps, HSE06 was mostly nearer where PBE0 gave under 5 eV, which averaged 0.5 too wide. PBE0 was nearer above. Beyond 6.5 eV both fell short. The DFT code gives the levels and the moments, and our own scripts find the band edges among them."}, "notes": ["The DFT code calculated the crystal as relaxed in r²SCAN+rVV10, with no atom moved, in r²SCAN0, which has 25% exact exchange at every range, with the rest of exchange and correlation from r²SCAN."], "structure": {"cell": {"a": 8.221, "b": 10.265, "c": 4.734}, "sites": [["Cs", "4g", 0.1057, 0.3314, 0], ["Hg", "2b", 0, 0, 0.5], ["Se", "4h", 0.2282, 0.5933, 0.5]], "relaxed_in": "r²SCAN+rVV10", "starting_structure": "a measured one from the Crystallography Open Database"}, "values": {"band_gap_by_r²SCAN0_in_eV": 3.73}, "notes_on_the_results": {"notes": ["Band gap (r²SCAN0): 3.73 eV, indirect, from a point near k = (0.33, 0, 0) to Γ. At their nearest, the two edges' k-points lie 0.25 Å⁻¹ apart. The least direct gap is 3.76 eV, at Γ. r²SCAN+rVV10's own gap is 2.26 eV, and its least direct gap is 2.29 eV. Here k is in the reciprocal axes of the conventional cell."]}, "run_times": {"this_calculation": ["r²SCAN0 single point with band energies (10 atoms, 45 k-points, bands at 10 k-points): 73 s on 16 vCPUs (Intel Xeon)."]}}